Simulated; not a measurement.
{"formula": "PtSeO3", "space_group": "C2/m", "property": "one free layer's structure and bands, and the energy to peel it off the crystal", "method": {"name": "r²SCAN+rVV10, with HSE06 for the gap that is marked so", "program": "dft", "known_error": "In our tests its exfoliation energies lay within the wide scatter of measurements for three crystals and 35% under the one measurement for a fourth, the gaps of 11 monolayers were on average a fifth narrower than tunnelling spectra give on a substrate (which itself narrows them), and the ionisation energies of three dichalcogenides were within 0.15 eV of the usual values on a substrate, so that with the narrow gaps their affinities came out 0.4 to 0.6 eV too large, while wide-gap BN's ionisation energy was 1.5 eV too small. Those tests were all without HSE06."}, "notes": ["Energies are for each Å² that the layer has in the crystal.", "The layer's other figures leave out spin–orbit coupling.", "The shortest contact between the crystal's layers is O–O.", "The layer was relaxed with about 14 Å of vacuum between its images, keeping its symmetry, and wasn't tested for distortions or unstable vibrations. Its cell is converged to about 0.3% by its stress, with any steps made between relaxations in fixed cells.", "The space group and the ground state are the bulk crystal's, as are the sizes of the errors in the later notes, though their warnings about the method hold for the layer too.", "The remaining notes are on the crystal's structure and ground state.", "With spin–orbit coupling a gap in r²SCAN+rVV10 is usually too narrow, so it needn't be nearer the real one than the gap without."], "caution": "Some of these results are doubtful; see the notes after them.", "structure": {"free_layer": {"layer_group_in_its_standard_setting": "c2/m11", "cell": {"a": 4.76, "b": 4.76, "gamma": 96.42}, "columns": ["element", "x", "y", "height_Å"], "atoms": [["Pt", 0.0, 0.5, 0.0], ["Pt", 0.5, 0.0, 0.0], ["Se", 0.998, 0.998, -2.251], ["Se", 0.002, 0.002, 2.251], ["O", 0.0439, 0.662, -1.863], ["O", 0.662, 0.0439, -1.863], ["O", 0.179, 0.179, -0.852], ["O", 0.821, 0.821, 0.852], ["O", 0.338, 0.9561, 1.863], ["O", 0.9561, 0.338, 1.863]], "relaxed_in": "r²SCAN+rVV10"}, "bulk_crystal": {"cell": {"a": 6.775, "b": 6.977, "c": 6.96, "beta": 117.62}, "sites": [["Pt", "4e", 0.25, 0.25, 0], ["Se", "4i", 0.1756, 0, 0.3633], ["O", "4i", 0.1055, 0, 0.8616], ["O", "8j", 0.2234, 0.3054, 0.7057]], "relaxed_in": "r²SCAN+rVV10", "starting_structure": "a calculated one from the Alexandria database"}}, "values": {"exfoliation_energy_meV_per_Å2": 26.1, "exfoliation_energy_meV_per_atom": 62, "layer_band_gap_eV": 0.46, "layer_gap_is_direct": true, "layer_valence_top_at": "Γ", "layer_conduction_bottom_at": "Γ", "layer_band_gap_hse06_eV": 1.57, "layer_band_gap_with_spin_orbit_eV": 0.42, "layer_ionisation_energy_eV": 4.01, "layer_electron_affinity_eV": 3.55, "layer_magnetic_order": "none", "layer_thickness_between_outermost_nuclei_Å": 4.5, "layer_strain_when_freed_percent": {"least": -6.4, "greatest": 1.7}, "layer_spacing_in_the_crystal_Å": 6.17, "shortest_contact_between_layers_Å": 3.05}, "ground_state": {"method": "r²SCAN+rVV10", "program": "dft", "energy_above_hull_meV_per_atom": 95, "magnetic_order": "none"}, "notes_on_the_results": {"notes": ["Where the edges lie is less sure than the gap, since other valleys may come close.", "In HSE06, by the DFT code, at the same positions and without spin–orbit coupling, the layer's gap is 1.57 eV, direct or nearly so. The crystal's gap in HSE06 is 2.10 eV.", "In the DFT code's r²SCAN+rVV10, the layer's gap is 0.42 eV with spin–orbit coupling and 0.46 eV without. The gaps alone don't show whether it has inverted the bands.", "The remaining notes are on the crystal's structure and ground state.", "Another structure of this formula, one built by analogy with a form of PdSeO₃, in space group P2_1/m, lies 16 meV per atom below the crystal.", "In our tests on compounds of Rh, Ir, Pd, Pt or Au with oxygen or a halogen, so narrow a gap in r²SCAN+rVV10 was typically 45 to 65% narrower than HSE06's, which may itself be too wide."]}, "run_times": {"this_property": ["r²SCAN+rVV10 single point, 3 runs (10 atoms, 294 k-points): 9 to 11 s each on 16 vCPUs (AMD EPYC), summing to 29 s.", "r²SCAN+rVV10 single point, 3 runs (10 atoms, cell with vacuum): from 11 s (49 k-points) to 13 s (32 k-points) on 4 vCPUs (AMD EPYC), summing to 35 s.", "r²SCAN+rVV10 relaxation in a fixed cell, 7 runs (10 atoms, 49 k-points, cell with vacuum): from 8 s (5 steps) to 11 s (7 steps) on 16 vCPUs (AMD EPYC), summing to 67 s.", "r²SCAN+rVV10 single point with band energies, 2 runs (10 atoms, 49 k-points, bands at 86 k-points, cell with vacuum): 10 to 12 s each on 16 vCPUs (AMD EPYC).", "r²SCAN+rVV10 single point with band energies, 2 runs (10 atoms, 49 k-points, bands at 10 k-points, cell with vacuum): 12 to 14 s each on 4 vCPUs (AMD EPYC).", "HSE06 single point with band energies, 2 runs (10 atoms, bands at 2 k-points): 24 s (36 k-points) and 24 s (128 k-points) on 16 vCPUs (AMD EPYC).", "r²SCAN+rVV10+SOC single point with band energies, 2 runs (10 atoms, 32 k-points, cell with vacuum): 10 s (bands at 10 k-points) and 12 s (with a search for the band edges over many further k-points) on 16 vCPUs (AMD EPYC).", "Together these used 54 vCPU-minutes."]}}